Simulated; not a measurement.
{"formula": "SrV2O6", "space_group": "Pnma", "property": "quasiparticle band gap", "method": {"name": "G₀W₀ from r²SCAN with the DFT code's correction for the incomplete basis, without phonons or spin–orbit coupling, but for the values that name the coupling", "program": "The DFT code, with the basis correction from", "known_error": "In our tests on 28 compounds of Ti, V or Cr, G₀W₀ from r²SCAN with the basis correction and the self-energy's diagonal alone missed 9 measured band gaps by 0.3 eV on average (by 6% in the median) and by 0.9 at worst, and was too wide in 7 and too narrow in 2. It lay from 0.27 eV below to 2.61 eV above the 19 measured optical gaps, which excitons can lower, and differed from them by 32% in the median. Spin–orbit coupling was included in 24 of those tests."}, "notes": ["For the gap with spin–orbit coupling, each band edge is moved as the coupling moves it in r²SCAN.", "Excitons absorb light below this gap: by some tens of meV in a covalent semiconductor, by up to several tenths of an eV in an oxide, and by 1 to 4 eV where molecular ions or separate groups, such as NO₂⁻ or VO₄³⁻, hold them.", "Coordinates of k are in the reciprocal axes of the conventional cell."], "caution": "Some of these results are doubtful; see the notes after them.", "values": {"band_gap_eV": 4.53, "gap_type": "indirect, but nearly direct", "valence_top_at": "near k = (0.11, 0.25, 0)", "conduction_bottom_at": "zone-boundary point k = (0, 0.5, 0.5)", "least_direct_gap_eV": 4.56, "least_direct_gap_at": "near k = (0.33, 0.38, 0)", "numerical_error_eV": 0.25, "quasiparticle_weight_at_valence_top": 0.73, "quasiparticle_weight_at_conduction_bottom": 0.73, "gap_between_the_same_states_in_r²SCAN_eV": 3.11, "gap_between_the_same_states_with_bare_exchange_eV": 15.6, "band_gap_with_spin_orbit_eV": 4.53, "valence_top_with_spin_orbit_at": "near k = (0.17, 0.28, 0)", "least_direct_gap_with_spin_orbit_eV": 4.56}, "structure": {"cell": {"a": 9.688, "b": 3.645, "c": 12.72}, "sites": [["Sr", "4c", 0.1338, 0.25, 0.1175], ["V", "4c", 0.0025, 0.25, 0.6327], ["V", "4c", 0.2427, 0.25, 0.4065], ["O", "4c", 0.0336, 0.25, 0.4036], ["O", "4c", 0.171, 0.25, 0.6082], ["O", "4c", 0.2818, 0.25, 0.284], ["O", "4c", 0.308, 0.25, 0.9306], ["O", "4c", 0.3927, 0.25, 0.4749], ["O", "4c", 0.4744, 0.25, 0.7399]], "relaxed_in": "r²SCAN", "starting_structure": "a measured one from the Crystallography Open Database"}, "ground_state": {"method": "r²SCAN", "program": "dft", "energy_above_hull_meV_per_atom": 0, "band_gap_eV": 3.09, "magnetic_order": "none"}, "notes_on_the_results": {"notes": ["Other k-points, in another valley or along a flat band, lie so near an edge in energy that whether the gap is direct is too close to tell. Taken at face value, the valence band is 0.03 eV lower at the zone-boundary point k = (0.5, 0.5, 0.5) than at a point near k = (0.11, 0.25, 0), and the conduction band is about as high at a point near k = (0, 0.43, 0) as at the zone-boundary point k = (0, 0.5, 0.5).", "In r²SCAN the conduction-band bottom is at a point near k = (0, 0.43, 0), where G₀W₀'s band is too near its own bottom to tell which is lower.", "On 12 k-points, with the screening and the empty bands cut off at 100 eV, G₀W₀'s gap is an unconverged 4.85 eV between the final edge states. Extrapolating the mesh, from 8 and 12 points, changes that by 0.00 eV. The DFT code's own correction for the incomplete basis, taken from two further runs on that finer mesh, one without it and one with it and with the program's own choice of bands and screening cutoff, changes it by −0.31 eV. An edge lies between the mesh's points, where the correction is interpolated. The numerical error is about ±0.25 eV, mostly from the basis. The basis's share of that error isn't measured for this crystal, but is taken as 40% of the correction, and at least 0.25 eV.", "The compact d levels of V converge very slowly with the basis in GW, so where they form a band edge, the gap rests on the DFT code's correction for that basis, and may be off by a few tenths of an eV. Its accuracy isn't established for V, where the error may be larger.", "Spin–orbit coupling changes r²SCAN's gap by under 0.02 eV.", "As is usual, this G₀W₀ takes only the self-energy's diagonal, and linearises the quasiparticle equation. The weights Z are from the runs without the basis correction.", "The DFT code gives the quasiparticle levels and their correction for the basis, and our own scripts extrapolate them in k-points and interpolate them onto a denser mesh of k-points."]}, "run_times": {"this_property": ["G₀W₀@r²SCAN quasiparticle energies with their ground state, 2 runs (36 atoms, 1,164 bands, 100 eV screening cutoff): 60 s (8 k-points) and 1.8 min (12 k-points) on 16 vCPUs (AMD EPYC).", "r²SCAN single point with band energies, 2 runs (36 atoms, 20 k-points): 18 s (bands at 2 k-points) and 23 s (bands at 5 k-points) on 4 vCPUs (AMD EPYC).", "G₀W₀@r²SCAN quasiparticle energies without the basis correction, with their ground state (36 atoms, 12 k-points, 1,164 bands, 100 eV screening cutoff): 26 min on 4 vCPUs (Intel Xeon).", "G₀W₀@r²SCAN quasiparticle energies with the basis correction, with their ground state (36 atoms, 12 k-points, 798 bands, 101 eV screening cutoff): 11 min on 4 vCPUs (Intel Xeon).", "r²SCAN+SOC single point with band energies (36 atoms, 20 k-points, with a search for the band edges over many further k-points): 35 s on 16 vCPUs (AMD EPYC).", "Together these used 3.4 vCPU-hours."]}}